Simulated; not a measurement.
{"formula": "NiCl3", "space_group": "P312", "property": "relaxed structure and formation energy", "method": {"name": "r²SCAN+U+rVV10 (U = 2.4 eV on Ni)", "program": "dft", "known_error": "On oxides and halides with a U in our tests, it missed measured formation enthalpies by 0.03 eV per atom and volumes by 2% on average. Its competing phases and elements may have used any of our builds. Put on one zero, their energies agreed within 0.13 meV per atom in nine of ten, but about one magnetic run in fifty ended in another state."}, "notes": ["A learned potential took the relaxation's first steps, and DFT finished it. No distortion of lower symmetry was looked for, except any that an order of spins or orbitals brings, so the crystal may be unstable against one.", "The hull is built from a list of measured and predicted phases of these elements, in the same method. Most of those were relaxed by a learned potential and then loosely by DFT, which in a few left the potential's cell as it was.", "The energies of the metals with a U, and of O₂, F₂ and Cl₂, each have a shift that is fitted to measured formation enthalpies.", "A label such as Ni1 counts that element's sites, in the structure's order.", "The formation energy is relative to Ni's fitted energy and Cl₂'s fitted energy.", "In our tests on five chlorides and bromides, the gap in r²SCAN with a U was up to 1.5 eV too narrow.", "r²SCAN+U+rVV10 can choose the wrong magnetic order, or give one to a crystal that really has none."], "caution": "Some of these results are doubtful; see the notes after them.", "values": {"formation_energy_eV_per_atom": -0.64, "energy_above_hull_meV_per_atom": 140, "band_gap_eV": 0.82, "gap_is_direct": false, "least_direct_gap_eV": 0.86, "density_g_per_cm3": 3.26, "volume_Å3_per_atom": 21.02, "magnetic_order": "ferrimagnetic", "kind_of_order_is_decided_in_this_method": false, "net_moment_μB_per_formula_unit": 0.33, "dimensions_of_bonding": 2, "is_polar": false, "nearest_neighbours_Å": {"Ni–Cl": 2.23}, "neighbours": {"Ni1 and Ni3": "6 Cl at 2.38 Å [NiCl₆ octahedron, angles 82 to 93°]", "Ni2 and Ni4": "6 Cl at 2.23 Å [NiCl₆ octahedron]", "Cl1, Cl2 and Cl3": "2 Ni at 2.23 to 2.38 Å (95° apart)"}, "shortest_distances_of_other_pairs_Å": {"Ni–Ni": 3.39}, "lowest_mixture_of_other_formulas": [{"formula": "NiCl2", "space_group": "R-3m", "share_of_atoms": 0.75, "formation_energy_eV_per_atom": -1.039, "structure_is_from": "the Materials Project"}, {"formula": "Cl2", "share_of_atoms": 0.25}], "energy_above_that_mixture_meV_per_atom": 140}, "structure": {"cell": {"a": 5.877, "c": 16.87}, "sites": [["Ni", "1a", 0, 0, 0], ["Ni", "1c", "1/3", "2/3", 0], ["Ni", "2g", 0, 0, 0.3288], ["Ni", "2i", "2/3", "1/3", 0.3288], ["Cl", "6l", 0.0307, 0.3532, 0.0769], ["Cl", "6l", 0.3531, 0.0287, 0.4053], ["Cl", "6l", 0.3533, 0.0318, 0.7483]], "relaxed_in": "r²SCAN+U+rVV10 (U = 2.4 eV on Ni)", "before_relaxation": {"source": "a guess, made by putting other elements into another crystal's structure, and relaxing or resizing it with learned potentials", "space_group": "P312", "cell": {"a": 5.882, "c": 18.332}, "sites": [["Ni", "1a", 0, 0, 0], ["Ni", "1c", "1/3", "2/3", 0], ["Ni", "2g", 0, 0, 0.3309], ["Ni", "2i", "2/3", "1/3", 0.331], ["Cl", "6l", 0.0405, 0.3491, 0.0719], ["Cl", "6l", 0.3447, 0.0387, 0.4023], ["Cl", "6l", 0.345, 0.0393, 0.7404]]}}, "notes_on_the_results": {"notes": ["Through its 6 Cl, each Ni shares edges with 3 Ni.", "The strongest bonds, judged by their lengths, form layers, and the shortest contact between those is Cl–Cl at 3.53 Å.", "Another structure of this formula, one built by analogy with a form of FeCl₃, in space group P1, lies 203 meV per atom above the crystal.", "The magnetic order is undecided, since the lowest states are too close to rank with confidence.", "The gap depends on the order: in r²SCAN+U+rVV10 and on the same k-points, another state, with opposed spins and no net moment, has a gap that is 0.06 eV wider.", "Occupations of the d shells' natural orbitals, out of 1 for each spin, with U = 2.4 eV on Ni: Ni1, majority 1.00 × 5 and minority 0.99 × 3, 0.19 × 2; Ni2, 1.00 × 3, 0.61 × 2 in both spins; Ni3, majority 1.00 × 5 and minority 0.99 × 3, 0.19 × 2; Ni4, 1.00 × 3, 0.61 × 2 in both spins.", "The band gap is indirect, from a point near k = (0.67, −0.33, 0.33) to a point near k = (0.42, −0.18, 0.09). At their nearest, the two edges' k-points lie 0.28 Å⁻¹ apart. Both edges of the gap belong to the majority spin. The least direct gap within one spin lies at M. Here k is in the reciprocal axes of the conventional cell."]}, "run_times": {"relaxation_and_ground_state": ["The learned potential PET-OMat, first guess at the structure, which DFT may not use (24 atoms): 10 s on 4 vCPUs (AMD EPYC).", "r²SCAN+U+rVV10 single point, 25 runs (spin-polarised): from 13 s (24 atoms, 32 k-points) to 3.1 min (48 atoms, 36 k-points, light settings) on 16 vCPUs, summing to 28 min.", "r²SCAN+U+rVV10 single point (24 atoms, 48 k-points, light settings): 44 s on 4 vCPUs (Intel Xeon).", "r²SCAN+U+rVV10 relaxation, 5 runs (spin-polarised): from 31 s (24 atoms, 48 k-points, 2 steps) to 4.6 min (48 atoms, 48 k-points, 2 steps) on 16 vCPUs, summing to 9.1 min.", "r²SCAN+U+rVV10 search for the lowest filling of the orbitals (24 atoms, 9 k-points, spin-polarised, light settings): 16 min on 4 vCPUs (Intel Xeon).", "r²SCAN+U+rVV10 single point with band energies, 3 runs (24 atoms, 96 k-points, spin-polarised): from 62 s (bands at 15 k-points) to 1.8 min (bands at 57 k-points) on 16 vCPUs (Intel Xeon), summing to 4.2 min.", "Together these used 12 vCPU-hours."]}}